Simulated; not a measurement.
{"formula": "BaAl2P2", "space_group": "P2_1/c", "property": "Seebeck coefficient against doping and temperature", "of": {"carriers": "holes"}, "method": {"name": "Boltzmann equation at a constant relaxation time, on HSE06's bands with spin–orbit coupling, as our own script fitted them to its levels and r²SCAN's", "program": "The DFT code and BoltzTraP2 26.3.1", "known_error": "In our only tests with gaps over 1 eV in r²SCAN, on three oxides and TiCoSb, whose gaps reach 2.2 eV, it fell short of all 14 measured coefficients, typically by a third. Our checks add no k-points between the lines that a note describes, so a value can occasionally be off by several times what they show, above all where many bands cross near an edge, as in a supercell."}, "notes": ["Each mass is that of one parabolic band with as many holes and the same conductivity or Seebeck coefficient.", "The values without an axis are for grains of all orientations side by side. In so low a symmetry the axes are the conductivity's principal ones, which are found anew at each doping and temperature.", "While one sign of carrier conducts, the coefficient depends on how the relaxation time changes with energy, and not on its length. The second set of values has scattering in proportion to the density of states, which in doped crystals missed measurements by more, nearly always falling short, and sometimes had the wrong sign.", "The highest power factor is sought among the dopings of 10¹⁷ to 10²¹ per cm³ that give the coefficient the carriers' own sign, and leave the Fermi level within 0.5 eV of the gap.", "Doping only moves the Fermi level in the static crystal's bands, which is crude at 10²¹ per cm³. Phonon drag and polarons are left out, and whether the crystal can be so doped or so heated isn't calculated.", "The remaining notes are on the crystal's structure and ground state.", "The gap in r²SCAN is typically 20 to 30% too narrow, by our tests."], "caution": "The crystal's structure or ground state is in some doubt; see the notes after the results.", "structure": {"cell": {"a": 7.476, "b": 9.712, "c": 7.412, "beta": 115.18}, "sites": [["Ba", "4e", 0.0818, 0.0985, 0.2741], ["Al", "4e", 0.4373, 0.7131, 0.8788], ["Al", "4e", 0.4428, 0.0057, 0.769], ["P", "4e", 0.2388, 0.6797, 0.0613], ["P", "4e", 0.298, 0.1179, 0.9655]], "relaxed_in": "r²SCAN", "starting_structure": "a guess, made by putting other elements into another crystal's structure, and relaxing or resizing it with learned potentials"}, "values": {"net_doping_per_cm3": [1e+18, 1e+19, 1e+20, 1e+21], "seebeck_coefficient_microvolt_per_K": {"300 K": [582, 384, 188, 40], "600 K": [649, 451, 254, 77], "900 K": [689, 491, 294, 108]}, "seebeck_coefficient_with_scattering_by_density_of_states_microvolt_per_K": {"300 K": [567, 369, 171, 22], "600 K": [622, 424, 226, 43], "900 K": [656, 458, 260, 69]}, "seebeck_coefficient_by_axis_microvolt_per_K": {"best conducting": {"300 K": [572, 374, 177, 32], "600 K": [634, 435, 238, 61], "900 K": [670, 472, 275, 89]}, "second": {"300 K": [null, null, null, null], "600 K": [null, null, null, 99], "900 K": [714, 517, 319, 132]}, "third": {"300 K": [null, null, null, null], "600 K": [null, null, null, null], "900 K": [null, null, null, null]}}, "conductivity_over_relaxation_time_1e18_per_ohm_m_s": {"300 K": [null, null, 2.8, 22], "600 K": [0.025, 0.25, 2.5, 20], "900 K": [0.022, 0.22, 2.2, 18]}, "conductivity_over_relaxation_time_by_axis_1e18_per_ohm_m_s": {"best conducting": {"300 K": [0.049, 0.49, 4.7, 30], "600 K": [0.04, 0.4, 3.9, 27], "900 K": [0.032, 0.32, 3.1, 23]}, "second": {"300 K": [null, null, null, 25], "600 K": [null, null, null, 24], "900 K": [0.023, 0.23, 2.3, 22]}, "third": {"300 K": [null, null, null, null], "600 K": [null, null, null, null], "900 K": [null, null, null, null]}}, "undoped_seebeck_coefficient_microvolt_per_K": {"900 K": null}, "undoped_seebeck_coefficient_with_scattering_by_density_of_states_microvolt_per_K": {"900 K": null}, "undoped_seebeck_coefficient_by_axis_microvolt_per_K": {"best conducting": {"900 K": 42}, "second": {"900 K": null}, "third": {"900 K": null}}, "undoped_conductivity_over_relaxation_time_1e18_per_ohm_m_s": {"900 K": 0.00077}, "undoped_conductivity_over_relaxation_time_by_axis_1e18_per_ohm_m_s": {"best conducting": {"900 K": 0.001}, "second": {"900 K": 0.00079}, "third": {"900 K": 0.0005}}, "undoped_carriers_of_each_sign_per_cm3": {"900 K": 1.6e+16}, "fermi_level_below_the_valence_band_top_eV": {"300 K": [-0.12, -0.06, 0.01, 0.17], "600 K": [-0.28, -0.16, -0.04, 0.16], "900 K": [-0.47, -0.29, -0.1, 0.14]}, "conductivity_mass_in_electron_masses": {"300 K": [null, null, 1.0, 1.3], "600 K": [1.1, 1.1, 1.1, 1.4], "900 K": [1.3, 1.3, 1.3, 1.6]}, "seebeck_mass_in_electron_masses": {"300 K": [2.0, 2.0, 1.9, 1.4], "600 K": [1.7, 1.7, 1.6, 1.3], "900 K": [1.5, 1.5, 1.5, 1.3]}, "highest_power_factor_over_relaxation_time_1e10_W_per_m_K2_s": {"300 K": null, "600 K": 19, "900 K": 26}, "doping_at_that_power_factor_per_cm3": {"300 K": null, "600 K": 3e+20, "900 K": 4e+20}, "seebeck_coefficient_at_that_power_factor_microvolt_per_K": {"300 K": null, "600 K": 172, "900 K": 176}, "gap_of_these_bands_eV": 1.56}, "ground_state": {"method": "r²SCAN", "program": "dft", "energy_above_hull_meV_per_atom": 19, "magnetic_order": "none"}, "notes_on_the_results": {"notes": ["The bands are r²SCAN's, corrected by a fit to HSE06's own levels at 37 k-points. Near the edges the fit misses a point that is left out of it by about 3 meV, on average.", "The bands have a gap of 1.56 eV, against a gap of 1.30 eV in r²SCAN with spin–orbit coupling.", "Within 0.3 eV of their top, the valence bands have maxima at Γ (one valley).", "The sums count the calculated bands' states within 1.2 eV of the band edges, with BoltzTraP2's limit on the Fermi function's argument (fd._FD_XMAX) set to 60. For the second set, our script finds the mean squared velocity at each energy in bins of 0.005 meV, on up to eight randomly shifted k-meshes.", "BoltzTraP2 interpolated the bands from 917 k-points that symmetry leaves distinct, and misses further points near the edges by about 2 meV. The crystal's lattice planes lie up to 9.7 Å apart, so each k-point near a band edge was put on a line of 12 across the zone, at right angles to those planes. As a check, the sums were repeated with lines of half as many, and with a Fourier series that is smoother from one line to the next, each time with other random shifts. That changes the given tables of Seebeck coefficients and conductivities by 5% or less, with a coefficient's size taken as at least 86 μV/K and at most 500. Any that it changes by over 5%, or doesn't give, is null, as is an axis's coefficient wherever its conductivity is. So is any mass or power factor that rests on one, or itself changes by over 10%, or whose best doping isn't settled.", "The undoped values hang on the gap, and the coefficient above all on the assumption that electrons and holes have the same relaxation time. At 900 K they hold only for a perfect crystal, since a real one's defects can outnumber so few carriers. At 300 and 600 K so few carriers cross the gap that they aren't given.", "The remaining notes are on the crystal's structure and ground state.", "Learned potentials relaxed some other structures of this formula and put them higher, and DFT didn't calculate them, so one may still be lower."]}, "run_times": {"this_property": ["r²SCAN+SOC single point with band energies, 8 runs (20 atoms, 3×3×3 k-mesh): from 12 s (bands at 7 k-points) to 71 s (bands at 99 k-points) on 16 vCPUs, summing to 6.0 min.", "Gaussian-process model of a hybrid's correction to the bands, 3 runs: 2 to 3 s each on 4 vCPUs (AMD EPYC), summing to 7 s.", "HSE06+SOC single point with band energies, 2 runs (20 atoms, 12 k-points, light settings): 1.7 min (bands at 12 k-points) and 1.9 min (bands at 18 k-points) on 16 vCPUs (AMD EPYC).", "r²SCAN+SOC single point with band energies, 4 runs (20 atoms, 3×3×3 k-mesh): from 2.1 min to 3.3 min (both of those: bands at 120 k-points) on 16 vCPUs (Intel Xeon), summing to 11 min.", "BoltzTraP2, band interpolation and Boltzmann transport, 3 runs (20 atoms, 13 bands): from 15 s (917 irreducible k-points) to 22 s (771 irreducible k-points) on 4 vCPUs (AMD EPYC), summing to 58 s.", "BoltzTraP2, band interpolation and search for valleys (20 atoms, 13 bands, 441 irreducible k-points): 6 s on 4 vCPUs (AMD EPYC).", "Together these used 5.7 vCPU-hours."]}}